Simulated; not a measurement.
{"formula": "SrZnAs2O7", "space_group": "P2_1/c", "property": "refractive index and optical absorption", "method": {"name": "r²SCAN by independent particles, moved to HSE06's gap, without excitons, local fields, phonons or spin–orbit coupling", "program": "dft", "known_error": "In our tests on 54 crystals with direct gaps over 1.2 eV, it missed the refractive index measured below the gap by 3% on average, while Abbe numbers were about a quarter too high, and absorption near the edge was often only half the measured."}, "notes": ["The remaining notes are on the crystal's structure and ground state.", "The gap in r²SCAN is typically 20 to 30% too narrow, by our tests."], "values": {"refractive_index_at_long_wavelengths": 1.73, "electronic_permittivity": 3.0, "refractive_index_at_589_nm": 1.75, "refractive_index_at_589_nm_by_polarisation": {"along b": 1.74, "perpendicular to the ab plane": 1.75, "along a": 1.77}, "birefringence_at_long_wavelengths": 0.027, "birefringence_at_589_nm": 0.028, "abbe_number": 52, "onset_of_direct_absorption_at_1_per_μm_eV": 5.62, "onset_above_band_gap_eV": 0.51, "onset_of_direct_absorption_at_10_per_μm_eV": 6.26, "direct_absorption_at_589_nm_per_μm": 0, "efficiency_of_an_ideal_solar_cell_0.5_μm_thick_by_direct_absorption_percent": 0.0}, "structure": {"cell": {"a": 5.528, "b": 8.341, "c": 14.142, "beta": 111.89}, "sites": [["Sr", "4e", 0.0098, 0.17, 0.2185], ["Zn", "4e", 0.2719, 0.6437, 0.6099], ["As", "4e", 0.3417, 0.1941, 0.0142], ["As", "4e", 0.4166, 0.0233, 0.6616], ["O", "4e", 0.0979, 0.1725, 0.9009], ["O", "4e", 0.1737, 0.0463, 0.7023], ["O", "4e", 0.279, 0.0984, 0.1076], ["O", "4e", 0.3086, 0.6178, 0.7661], ["O", "4e", 0.3172, 0.1005, 0.5376], ["O", "4e", 0.3516, 0.6551, 0.4757], ["O", "4e", 0.4984, 0.1669, 0.3472]], "relaxed_in": "r²SCAN", "starting_structure": "a calculated one from the Materials Cloud three-dimensional crystals database, as copied in the data set Massive Atomic Diversity"}, "ground_state": {"method": "r²SCAN", "program": "dft", "energy_above_hull_meV_per_atom": 0, "magnetic_order": "none"}, "notes_on_the_results": {"notes": ["Every transition is moved up by 1.32 eV, which makes the least direct gap 5.11 eV, as in HSE06. That is also its band gap.", "The transition across r²SCAN's least direct gap, at Γ, is forbidden or nearly so: its Kane energy 2|p|²/m is under 0.01 eV. The first transition at that point whose mean Kane energy is 1 eV or more lies 0.70 eV higher.", "Direct absorption that is under 1 per μm, but can still matter in a thick piece, begins at the least direct gap of 5.11 eV.", "Some polarisation reaches 1 per μm at 5.57 eV, and at 5.80 eV all of them do, a spread of 0.22 eV. The first polarisation lies along b and the last at 42° from c, 90° apart.", "The onsets share the error of HSE06's gap. In our tests on crystals other than halides to which it gave 4 to 6 eV, HSE06 missed 14 measured band gaps by 0.4 eV on average, nearly always too narrow, and 28 edges of absorption by as much, either way."]}, "run_times": {"this_property": ["HSE06 single point with band energies (44 atoms, 18 k-points, bands at 6 k-points): 59 s on 32 vCPUs (AMD EPYC).", "r²SCAN single point with independent-particle optics, 2 runs (44 atoms, 30 k-points): 35 s (1 k-point for the optics, 95 empty bands) and 17 min (150 empty bands) on 16 vCPUs (AMD EPYC).", "Together these used 5.1 vCPU-hours."]}}